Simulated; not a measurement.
{"formula": "AcRhRuO6", "space_group": "P312", "property": "orbital make-up of the electronic states", "method": {"name": "r²SCAN, with Löwdin's projections of the states", "program": "our DFT code", "known_error": "In our tests on 61 crystals, our DFT code and VASP agreed within 0.05 eV on a centre and 1 point on a share nine times in ten, but another choice of orbitals often changes a share by 10 to 60% of itself, and typically moves a centre by 0.1 eV, or by 0.3 for an early metal's d and 0.7 for a metal's p."}, "notes": ["Our DFT code projects the states on free atoms' orbitals, made orthogonal by Löwdin's method, and our own script averages over energy, so counts and shares are approximate.", "A shell's centre is the mean energy of the middle 80% of its filled states, over all its element's atoms, and its marks are the means around their 10% and 90% points. Its count includes its share of the bonds, so a formally empty shell has one too.", "What a shell has below the lowest energy that is counted, as in the 2s bands of N, O and F, is left out, so its count can be short.", "Energies are from the Fermi level, and states are counted down to −12 eV. A shell may have gaps between its marks, so its centre is a mean and needn't be a level. Weight in a distant band can pull a mark far out, and the centre too.", "Densities of states are of both spins, and are converged to about 5%, except beside narrow peaks and in dips. Those at the Fermi level are averaged over about 0.1 eV, so beside a steep edge they take in its tail.", "The rest of the states lies in shells that aren't named, such as most elements' outer s, or in no orbital, as between the atoms. Most metals' empty p shells aren't projected on, so their neighbours' counts and shares take in part of that weight.", "The d shell of Ac is wide enough to take in part of the neighbours' states, so its weight in the filled states and at the Fermi level can be too high.", "The f shell of Ac is empty in the free atom, so its count is mixed in from other states, and its weight in the filled states and at the Fermi level depends much on the projection.", "The values leave out spin–orbit coupling.", "The remaining notes are on the crystal's structure and ground state.", "Without a U, r²SCAN can turn an insulating oxide or halide with moments into a metal.", "The magnetic orders were compared without spin–orbit coupling, which is strong on Rh and Ru, and can change which is lowest.", "r²SCAN can give a metal moments that are too large, or that the real one lacks, and can choose the wrong order."], "caution": "The crystal's structure or ground state is in some doubt; see the notes after the results.", "structure": {"cell": {"a": 5.236, "c": 5.288}, "sites": [["Rh", "1a", 0, 0, 0], ["Ac", "1d", "1/3", "2/3", 0.5], ["Ru", "1e", "2/3", "1/3", 0], ["O", "6l", 0.3394, 0.0469, 0.7959]], "relaxed_in": "r²SCAN", "starting_structure": "a calculated one from the Alexandria database"}, "values": {"filled_shells": {"Rh 4d": {"electrons_per_atom": 7.0, "centre_eV": -3.34, "lower_mark_eV": -6.6, "upper_mark_eV": -0.5}, "Ac 6d": {"electrons_per_atom": 0.9, "centre_eV": -4.27, "lower_mark_eV": -6.6, "upper_mark_eV": -1.3}, "Ac 5f": {"electrons_per_atom": 0.4, "centre_eV": -3.62, "lower_mark_eV": -6.1, "upper_mark_eV": -0.9}, "Ru 4d": {"electrons_per_atom": 5.5, "centre_eV": -4.66, "lower_mark_eV": -6.8, "upper_mark_eV": -1.0}, "O 2p": {"electrons_per_atom": 4.7, "centre_eV": -3.88, "lower_mark_eV": -6.5, "upper_mark_eV": -1.5}}, "states_at_the_fermi_level_per_eV_per_atom": 0.15, "mean_states_per_eV_per_atom_in_ranges_from_the_fermi_level": {"−1.5 to 0 eV": 0.53, "−0.3 to 0 eV": 0.28, "0 to 0.3 eV": 0.25, "0 to 1.5 eV": 0.3}, "shares_at_the_fermi_level_percent": {"Rh 4d": 46, "O 2p": 40, "Ru 4d": 8, "Ac 6d": 1, "Ac 5f": 1, "the rest": 3}, "states_at_the_fermi_level_per_eV_per_atom_of_its_element": {"Rh 4d": 0.6, "Ac 6d": 0.019, "Ac 5f": 0.014, "Ru 4d": 0.1, "O 2p": 0.088}}, "ground_state": {"method": "r²SCAN", "program": "our DFT code", "energy_above_hull_meV_per_atom": 23, "magnetic_order": "ferrimagnetic", "kind_of_order_is_decided_in_this_method": false}, "notes_on_the_results": {"notes": ["Within 1.5 eV of the Fermi level the density of states, per eV and atom and averaged over about 0.1 eV, is highest (0.80) at −0.55 eV. It stays above half of that from −1.38 to −0.23 eV. Within 1.5 eV of the Fermi level it is lowest (0.000) at the upper end of that range.", "The remaining notes are on the crystal's structure and ground state.", "The magnetic order is undecided, since the lowest states are too close to rank with confidence.", "A distortion to a lower symmetry strains the crystal by up to 1.2% and shifts atoms by up to 0.04 Å, which is averaged out in the structure that is given."]}, "run_times": {"this_property": ["Our DFT code, r²SCAN single point with density of states (9 atoms, 448 k-points, 2,925-point k-mesh for the density of states, spin-polarised): 3.5 min on 16 vCPUs (Intel Xeon)."]}}